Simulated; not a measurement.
{"material": "amorphous AlPO₄ on InGaAs₂", "family": "amorphous insulators on silicon, germanium and other cubic channels", "design": {"channel": "InGaAs2", "host": "P", "guest": "Al", "share": 0.5, "nitrogen": 0}, "what": "one periodic stack of amorphous AlPO₄ and InGaAs₂(001), with two interfaces", "formula": "Al26Ga24In24As40O116P26", "method": "A stack is periodic, with two abrupt interfaces on InGaAs₂(001), and has no native oxide, interlayer, hydrogen or fixed charge. Both of the channel's faces end in Ga and In. The insulator has just enough extra anions to take the electrons of the faces' cut bonds. The channel is an unstrained, ordered cell of eight atoms, and not a random alloy. The insulator was melted and quenched between the faces by the learned potential PET-MAD, with every mass set to 25 u, under restraints that keep the channel whole, its back bonds free of anions, the anions apart and the film unpolarised. Then r²SCAN relaxed it for up to about eight steps at one k-point, with the channel's inner planes held, and lined up the two sides by the potentials at their atoms. The insulator's edges are medians over 6 cells of the glass alone, which PET-MAD quenched and r²SCAN relaxed. They are from PBE0 with 1/ε∞ of exact exchange, in one snapshot of PET-MAD's zero-point and 300 K vibrations. The channel's edges are HSE06's at r²SCAN's lattice, with the valence edge raised as spin–orbit coupling raises r²SCAN's. The code is our DFT code, but for the channel's lattice and spin–orbit shift and the glass's ε∞, which are VASP's.", "check_against_measurements": {"summary": "This method failed its check, against internal photoemission from one group on 12 channels and photoemission from seven groups on silicon. Between channels, a change in the insulator's conduction edge over the channel's valence edge was 0.68 eV off (root mean square), where 0.5 was allowed and predicting no change gives 0.70. A change of insulator was 0.69 eV off for electrons, against 0.64, and 0.87 for holes, against 0.92. Without silica, both were about twice as far off as predicting no change. Against internal photoemission, the conduction edges of insulators other than silica lay 0.5 eV too low on silicon, on average, and 0.5 eV too high on germanium. Barriers for holes were 0.7 eV too high on average, and Al₂O₃'s and HfO₂'s on silicon 0.9 to 2.3 eV too high. Nine of the alloy channels weren't compared, SiGe among them. The channel's gap, which the barrier for electrons subtracts, is unchecked, as are the density, the permittivity and the bonds.", "properties": {}}, "caveats": ["The potential feels no long-range field, and it sets where the ions near the interface end up, and so the interface's dipole. Melting eight pairs again in r²SCAN moved their mean barriers by up to 0.7 eV, and the standard errors leave that out.", "A stack has a gap if r²SCAN gives it over 0.3 eV at its one k-point. The others are averaged in, and the mean is unsound if they are the majority.", "By our own rule, a cell is partly crystallised if its cations' strongest Bragg peak is over half a perfect crystal's. Glassy ones have 0.15 to 0.4 of it, and some lie between.", "The hybrid's gaps of these glasses can miss those of real films by about 2 eV either way. Silica's is 9.9 eV against a measured 8.9 (Afanas'ev and Stesmans, 2000)."], "against_photoemission": "This very pair wasn't compared. In the check's Al₂O₃ on InGaAs₂, the insulator's conduction edge over the channel's valence edge is 0.27 eV below one group's measured value, and the barrier for holes is 1.33 eV above what follows from that group's gap of the insulator. This design may miss by another amount.", "this_stack": {"electron_barrier_ev": 5.668, "hole_barrier_ev": 2.877, "r2scan_gap_at_one_k_point_ev": 0.102}, "mean_of_all_stacks": {"electron_barrier_ev": 4.843, "hole_barrier_ev": 3.701, "percent_with_a_gap": 60.0}, "partly_crystallised": false, "strongest_bragg_peak_of_the_cations": 0.163, "mean_atom_of_the_channel_faces": {"bonds_to_insulator_anions": 2.062, "bonds_to_insulator_cations": 0.25, "bonds_along_the_face": 0.0, "share_with_under_four_bonds": 0.0}, "largest_force_left_ev_angstrom": 0.099, "quench_ps": 13.8, "structure_from_learned_potential": {"lattice_angstrom": [[11.782, 0.0, 0.0], [0.0, 11.782, 0.0], [0.0, 0.0, 34.621]], "sites_fractional": [["Ga", 0.9812, 0.9719, 0.4218], ["In", 0.2522, 0.2637, 0.429], ["Ga", 0.9812, 0.4908, 0.4232], ["In", 0.2796, 0.7898, 0.4412], ["Ga", 0.4823, 0.9947, 0.4236], ["In", 0.7832, 0.2759, 0.42], ["Ga", 0.5423, 0.5572, 0.4203], ["In", 0.7675, 0.7861, 0.415], ["As", 0.1126, 0.375, 0.3837], ["As", 0.3831, 0.1382, 0.3836], ["As", 0.1243, 0.8615, 0.3861], ["As", 0.3844, 0.645, 0.3858], ["As", 0.6193, 0.3844, 0.3843], ["As", 0.8937, 0.1268, 0.3806], ["As", 0.6129, 0.8941, 0.3778], ["As", 0.8873, 0.6289, 0.3808], ["Ga", 0.0038, 0.2517, 0.3391], ["In", 0.2488, 0.0001, 0.3425], ["Ga", 0.0087, 0.7493, 0.3404], ["In", 0.257, 0.5066, 0.3433], ["Ga", 0.5035, 0.2549, 0.3407], ["In", 0.7555, 0.0096, 0.3385], ["Ga", 0.5013, 0.7549, 0.3405], ["In", 0.7521, 0.5033, 0.3393], ["As", 0.1151, 0.125, 0.2978], ["As", 0.385, 0.375, 0.2978], ["As", 0.1151, 0.625, 0.2978], ["As", 0.385, 0.875, 0.2978], ["As", 0.6151, 0.125, 0.2978], ["As", 0.885, 0.375, 0.2978], ["As", 0.6151, 0.625, 0.2978], ["As", 0.885, 0.875, 0.2978], ["Ga", 0.0, 0.0, 0.2552], ["In", 0.25, 0.25, 0.2552], ["Ga", 0.0, 0.5, 0.2552], ["In", 0.25, 0.75, 0.2552], ["Ga", 0.5, 0.0, 0.2552], ["In", 0.75, 0.25, 0.2552], ["Ga", 0.5, 0.5, 0.2552], ["In", 0.75, 0.75, 0.2552], ["As", 0.1151, 0.375, 0.2127], ["As", 0.385, 0.125, 0.2127], ["As", 0.1151, 0.875, 0.2127], ["As", 0.385, 0.625, 0.2127], ["As", 0.6151, 0.375, 0.2127], ["As", 0.885, 0.125, 0.2127], ["As", 0.6151, 0.875, 0.2127], ["As", 0.885, 0.625, 0.2127], ["Ga", 0.0, 0.25, 0.1702], ["In", 0.25, 0.0, 0.1702], ["Ga", 0.0, 0.75, 0.1702], ["In", 0.25, 0.5, 0.1702], ["Ga", 0.5, 0.25, 0.1702], ["In", 0.75, 0.0, 0.1702], ["Ga", 0.5, 0.75, 0.1702], ["In", 0.75, 0.5, 0.1702], ["As", 0.1151, 0.125, 0.1276], ["As", 0.385, 0.375, 0.1276], ["As", 0.1151, 0.625, 0.1276], ["As", 0.385, 0.875, 0.1276], ["As", 0.6151, 0.125, 0.1276], ["As", 0.885, 0.375, 0.1276], ["As", 0.6151, 0.625, 0.1276], ["As", 0.885, 0.875, 0.1276], ["Ga", 0.9984, 0.0018, 0.0867], ["In", 0.2549, 0.2455, 0.0867], ["Ga", 0.996, 0.5078, 0.087], ["In", 0.2455, 0.7552, 0.0834], ["Ga", 0.5009, 0.0051, 0.0839], ["In", 0.7457, 0.2526, 0.0841], ["Ga", 0.4981, 0.5023, 0.0852], ["In", 0.7482, 0.7537, 0.084], ["As", 0.1289, 0.3909, 0.0515], ["As", 0.3808, 0.1252, 0.0409], ["As", 0.1012, 0.8772, 0.0429], ["As", 0.3894, 0.6327, 0.0424], ["As", 0.6088, 0.3776, 0.0422], ["As", 0.8869, 0.1256, 0.0438], ["As", 0.6268, 0.8929, 0.0411], ["As", 0.8841, 0.6254, 0.0441], ["Ga", 0.012, 0.2668, 0.0141], ["In", 0.2388, 0.9968, 0.0021], ["Ga", 0.9904, 0.7455, 0.9976], ["In", 0.2654, 0.4907, 0.0033], ["Ga", 0.4742, 0.2728, 0.0002], ["In", 0.7995, 0.9736, 0.9958], ["Ga", 0.5334, 0.7395, 0.0051], ["In", 0.7268, 0.5259, 0.0035], ["O", 0.2942, 0.8188, 0.6959], ["Al", 0.6039, 0.8602, 0.9217], ["P", 0.067, 0.5614, 0.5053], ["P", 0.0999, 0.625, 0.7098], ["O", 0.816, 0.2619, 0.9481], ["O", 0.3779, 0.9442, 0.6362], ["P", 0.3686, 0.8112, 0.9433], ["O", 0.1108, 0.8912, 0.557], ["O", 0.2946, 0.4281, 0.4527], ["P", 0.7592, 0.7719, 0.7797], ["O", 0.7154, 0.7292, 0.5848], ["O", 0.9866, 0.4746, 0.5222], ["Al", 0.3628, 0.6107, 0.7264], ["P", 0.6277, 0.021, 0.5602], ["O", 0.9569, 0.3953, 0.9174], ["O", 0.3822, 0.4643, 0.5169], ["O", 0.3941, 0.6697, 0.632], ["P", 0.5654, 0.1068, 0.9305], ["O", 0.0793, 0.0789, 0.5932], ["O", 0.0581, 0.6695, 0.6703], ["O", 0.2029, 0.9248, 0.4768], ["O", 0.2772, 0.2378, 0.9394], ["O", 0.8687, 0.203, 0.7272], ["O", 0.5522, 0.3351, 0.8468], ["O", 0.8915, 0.2001, 0.8759], ["Al", 0.3866, 0.8097, 0.6541], ["P", 0.1704, 0.1676, 0.9436], ["O", 0.6908, 0.0321, 0.8262], ["P", 0.5018, 0.6415, 0.6573], ["Al", 0.3973, 0.0259, 0.5949], ["O", 0.3304, 0.9168, 0.7647], ["O", 0.0817, 0.7043, 0.7437], ["O", 0.4487, 0.157, 0.8263], ["O", 0.5545, 0.1931, 0.963], ["O", 0.7835, 0.3563, 0.5336], ["O", 0.9427, 0.0197, 0.7547], ["P", 0.5139, 0.2603, 0.8129], ["O", 0.0145, 0.7218, 0.6039], ["O", 0.8693, 0.8939, 0.4439], ["O", 0.3868, 0.381, 0.9785], ["O", 0.4285, 0.5132, 0.8414], ["O", 0.5634, 0.9077, 0.875], ["O", 0.2592, 0.2998, 0.7278], ["O", 0.8585, 0.6445, 0.6429], ["P", 0.8922, 0.5134, 0.7218], ["O", 0.896, 0.8407, 0.9698], ["P", 0.5954, 0.2446, 0.6884], ["O", 0.6539, 0.3116, 0.7211], ["P", 0.188, 0.3945, 0.8416], ["P", 0.254, 0.1685, 0.7298], ["O", 0.7962, 0.5655, 0.4918], ["Al", 0.8784, 0.8955, 0.9167], ["O", 0.1381, 0.1244, 0.7431], ["O", 0.0213, 0.7234, 0.831], ["O", 0.0605, 0.0717, 0.4534], ["Al", 0.1738, 0.6264, 0.9353], ["O", 0.1196, 0.0732, 0.5217], ["Al", 0.6023, 0.202, 0.6216], ["O", 0.1142, 0.6528, 0.8909], ["O", 0.1995, 0.0413, 0.9457], ["O", 0.5001, 0.7777, 0.9474], ["O", 0.6595, 0.2973, 0.5875], ["O", 0.2753, 0.0245, 0.567], ["O", 0.2437, 0.3285, 0.8084], ["O", 0.596, 0.9894, 0.9496], ["O", 0.6193, 0.5211, 0.8761], ["O", 0.5337, 0.2706, 0.4983], ["O", 0.3588, 0.8904, 0.9096], ["O", 0.3055, 0.7231, 0.8113], ["O", 0.9335, 0.8437, 0.6591], ["O", 0.124, 0.8923, 0.7865], ["P", 0.0748, 0.7605, 0.8696], ["P", 0.8588, 0.1151, 0.7585], ["O", 0.2272, 0.49, 0.9447], ["O", 0.6271, 0.2075, 0.794], ["O", 0.8582, 0.1635, 0.7991], ["Al", 0.2507, 0.856, 0.8165], ["Al", 0.0065, 0.2921, 0.8852], ["O", 0.1165, 0.1909, 0.9843], ["O", 0.3046, 0.7025, 0.937], ["O", 0.99, 0.8169, 0.8971], ["O", 0.9341, 0.382, 0.9898], ["Al", 0.3978, 0.0397, 0.7913], ["O", 0.7094, 0.9208, 0.5509], ["P", 0.6088, 0.1688, 0.4873], ["P", 0.7457, 0.7903, 0.5478], ["O", 0.032, 0.5122, 0.7181], ["O", 0.6668, 0.079, 0.5958], ["O", 0.3483, 0.9673, 0.8334], ["P", 0.8717, 0.3796, 0.9502], ["Al", 0.3201, 0.3797, 0.926], ["Al", 0.7999, 0.3332, 0.7211], ["O", 0.8729, 0.7971, 0.5414], ["O", 0.6034, 0.5868, 0.6376], ["O", 0.5049, 0.9828, 0.5609], ["O", 0.1849, 0.5001, 0.5119], ["O", 0.8909, 0.3875, 0.4518], ["O", 0.3425, 0.5183, 0.7665], ["Al", 0.5195, 0.4174, 0.5083], ["O", 0.7653, 0.4859, 0.591], ["Al", 0.9174, 0.0916, 0.841], ["P", 0.1634, 0.0466, 0.4799], ["O", 0.6639, 0.1393, 0.9039], ["Al", 0.3231, 0.3672, 0.7677], ["O", 0.4254, 0.7417, 0.7424], ["O", 0.7859, 0.4749, 0.9504], ["Al", 0.0282, 0.7776, 0.7835], ["P", 0.1436, 0.0171, 0.5641], ["P", 0.7038, 0.3989, 0.566], ["P", 0.5145, 0.4585, 0.869], ["Al", 0.3225, 0.5823, 0.8143], ["O", 0.1002, 0.6608, 0.9768], ["Al", 0.4231, 0.064, 0.6744], ["O", 0.8525, 0.9779, 0.8678], ["O", 0.545, 0.3163, 0.656], ["O", 0.5624, 0.5151, 0.4731], ["O", 0.4648, 0.1276, 0.6253], ["O", 0.0852, 0.1935, 0.9122], ["O", 0.7182, 0.8049, 0.8202], ["O", 0.0635, 0.3569, 0.8451], ["P", 0.6445, 0.0749, 0.7888], ["P", 0.378, 0.8564, 0.7283], ["Al", 0.7376, 0.611, 0.6168], ["O", 0.7407, 0.8381, 0.9056], ["O", 0.6745, 0.7466, 0.5141], ["P", 0.2982, 0.5101, 0.4871], ["O", 0.4632, 0.3301, 0.7811], ["P", 0.9572, 0.7308, 0.644], ["O", 0.0537, 0.08, 0.8249], ["O", 0.4533, 0.4124, 0.9049], ["O", 0.4259, 0.8738, 0.4465], ["Al", 0.8087, 0.1504, 0.9147], ["O", 0.6468, 0.6707, 0.4361], ["O", 0.7315, 0.0617, 0.7547], ["O", 0.4628, 0.567, 0.6915], ["O", 0.6577, 0.6736, 0.9881], ["O", 0.2453, 0.3689, 0.8799], ["O", 0.3357, 0.142, 0.7632], ["O", 0.5283, 0.7647, 0.6698], ["O", 0.883, 0.8072, 0.7769], ["O", 0.72, 0.2068, 0.4703], ["O", 0.4579, 0.0957, 0.9064], ["O", 0.8501, 0.0305, 0.9409], ["O", 0.1718, 0.8419, 0.8614], ["Al", 0.0164, 0.7791, 0.558], ["O", 0.3121, 0.6338, 0.4759], ["O", 0.4549, 0.9435, 0.7084], ["O", 0.5453, 0.0837, 0.4632], ["Al", 0.0782, 0.0345, 0.7786], ["O", 0.8507, 0.437, 0.6876], ["O", 0.2883, 0.1132, 0.692], ["Al", 0.669, 0.6238, 0.4839], ["O", 0.6463, 0.1066, 0.5258], ["O", 0.5398, 0.0125, 0.7769], ["Al", 0.4287, 0.9773, 0.8758], ["O", 0.856, 0.6323, 0.7252], ["O", 0.2534, 0.1383, 0.4711], ["O", 0.3449, 0.8635, 0.9828], ["O", 0.224, 0.5956, 0.7061], ["O", 0.195, 0.52, 0.8309], ["Al", 0.8572, 0.4387, 0.4998], ["O", 0.0539, 0.5773, 0.4614], ["O", 0.602, 0.4602, 0.547], ["O", 0.5084, 0.1601, 0.7047], ["O", 0.8609, 0.4314, 0.7554], ["O", 0.6856, 0.1757, 0.6651], ["Al", 0.7151, 0.9111, 0.8574], ["O", 0.0696, 0.6746, 0.5256]]}, "structure_after_r2scan": {"lattice_angstrom": [[11.782, 0.0, 0.0], [0.0, 11.782, 0.0], [0.0, 0.0, 34.621]], "sites_fractional": [["Ga", 0.9748, 0.9682, 0.4214], ["In", 0.2437, 0.2541, 0.4311], ["Ga", 0.9723, 0.4811, 0.4254], ["In", 0.2691, 0.7813, 0.4426], ["Ga", 0.4748, 0.9866, 0.4209], ["In", 0.7746, 0.2661, 0.421], ["Ga", 0.5364, 0.546, 0.4194], ["In", 0.7619, 0.7758, 0.4172], ["As", 0.1075, 0.3691, 0.385], ["As", 0.3762, 0.1354, 0.3831], ["As", 0.1199, 0.8569, 0.3857], ["As", 0.3804, 0.6385, 0.3852], ["As", 0.6156, 0.3768, 0.3834], ["As", 0.8885, 0.1227, 0.3804], ["As", 0.6107, 0.8859, 0.3782], ["As", 0.8856, 0.6228, 0.3818], ["Ga", 0.0007, 0.2489, 0.3397], ["In", 0.2449, 0.9961, 0.3428], ["Ga", 0.0041, 0.7457, 0.3407], ["In", 0.2508, 0.5014, 0.3441], ["Ga", 0.4992, 0.2505, 0.3407], ["In", 0.751, 0.0039, 0.3389], ["Ga", 0.4979, 0.7503, 0.3406], ["In", 0.7493, 0.5, 0.34], ["As", 0.1151, 0.125, 0.2978], ["As", 0.385, 0.375, 0.2978], ["As", 0.1151, 0.625, 0.2978], ["As", 0.385, 0.875, 0.2978], ["As", 0.6151, 0.125, 0.2978], ["As", 0.885, 0.375, 0.2978], ["As", 0.6151, 0.625, 0.2978], ["As", 0.885, 0.875, 0.2978], ["Ga", 0.0, 0.0, 0.2552], ["In", 0.25, 0.25, 0.2552], ["Ga", 0.0, 0.5, 0.2552], ["In", 0.25, 0.75, 0.2552], ["Ga", 0.5, 0.0, 0.2552], ["In", 0.75, 0.25, 0.2552], ["Ga", 0.5, 0.5, 0.2552], ["In", 0.75, 0.75, 0.2552], ["As", 0.1151, 0.375, 0.2127], ["As", 0.385, 0.125, 0.2127], ["As", 0.1151, 0.875, 0.2127], ["As", 0.385, 0.625, 0.2127], ["As", 0.6151, 0.375, 0.2127], ["As", 0.885, 0.125, 0.2127], ["As", 0.6151, 0.875, 0.2127], ["As", 0.885, 0.625, 0.2127], ["Ga", 0.0, 0.25, 0.1702], ["In", 0.25, 0.0, 0.1702], ["Ga", 0.0, 0.75, 0.1702], ["In", 0.25, 0.5, 0.1702], ["Ga", 0.5, 0.25, 0.1702], ["In", 0.75, 0.0, 0.1702], ["Ga", 0.5, 0.75, 0.1702], ["In", 0.75, 0.5, 0.1702], ["As", 0.1151, 0.125, 0.1276], ["As", 0.385, 0.375, 0.1276], ["As", 0.1151, 0.625, 0.1276], ["As", 0.385, 0.875, 0.1276], ["As", 0.6151, 0.125, 0.1276], ["As", 0.885, 0.375, 0.1276], ["As", 0.6151, 0.625, 0.1276], ["As", 0.885, 0.875, 0.1276], ["Ga", 0.9993, 0.9999, 0.0864], ["In", 0.256, 0.2432, 0.086], ["Ga", 0.9985, 0.504, 0.0868], ["In", 0.2469, 0.7529, 0.0833], ["Ga", 0.5017, 0.0024, 0.0839], ["In", 0.7462, 0.2509, 0.0833], ["Ga", 0.5008, 0.4974, 0.0847], ["In", 0.7494, 0.7513, 0.0838], ["As", 0.1259, 0.3845, 0.0498], ["As", 0.3797, 0.1176, 0.0402], ["As", 0.098, 0.8697, 0.0432], ["As", 0.3867, 0.6235, 0.0426], ["As", 0.6072, 0.3714, 0.0401], ["As", 0.8839, 0.1186, 0.0435], ["As", 0.6245, 0.8876, 0.0406], ["As", 0.8824, 0.6178, 0.0441], ["Ga", 0.0086, 0.2579, 0.0132], ["In", 0.2375, 0.986, 0.0022], ["Ga", 0.9885, 0.7359, 0.9974], ["In", 0.2649, 0.4817, 0.0017], ["Ga", 0.4701, 0.263, 0.998], ["In", 0.7978, 0.9632, 0.9958], ["Ga", 0.5315, 0.729, 0.0067], ["In", 0.7279, 0.5196, 0.0015], ["O", 0.2657, 0.7998, 0.6948], ["Al", 0.5919, 0.8414, 0.9243], ["P", 0.054, 0.5461, 0.5078], ["P", 0.0718, 0.5971, 0.7103], ["O", 0.8004, 0.2471, 0.9468], ["O", 0.3633, 0.9237, 0.6354], ["P", 0.3557, 0.7869, 0.9452], ["O", 0.0861, 0.8744, 0.5553], ["O", 0.2815, 0.4208, 0.4538], ["P", 0.7445, 0.7111, 0.7893], ["O", 0.6905, 0.7104, 0.5842], ["O", 0.9784, 0.452, 0.5225], ["Al", 0.3359, 0.5808, 0.7241], ["P", 0.6081, 0.0046, 0.5587], ["O", 0.9446, 0.3731, 0.9148], ["O", 0.3731, 0.4591, 0.5171], ["O", 0.3658, 0.6536, 0.6295], ["P", 0.5503, 0.0872, 0.9291], ["O", 0.0613, 0.0601, 0.5931], ["O", 0.0262, 0.6459, 0.6718], ["O", 0.1946, 0.9165, 0.4766], ["O", 0.269, 0.2207, 0.9391], ["O", 0.8482, 0.1666, 0.7273], ["O", 0.5345, 0.3084, 0.8438], ["O", 0.88, 0.1735, 0.8753], ["Al", 0.3632, 0.7901, 0.6544], ["P", 0.1624, 0.1504, 0.9436], ["O", 0.6686, 0.9961, 0.8258], ["P", 0.4717, 0.618, 0.6545], ["Al", 0.3787, 0.0065, 0.5943], ["O", 0.3081, 0.8886, 0.765], ["O", 0.0537, 0.6721, 0.7451], ["O", 0.4274, 0.1309, 0.8248], ["O", 0.5392, 0.1789, 0.9598], ["O", 0.7709, 0.3394, 0.5351], ["O", 0.9227, 0.9838, 0.7547], ["P", 0.4958, 0.2311, 0.8106], ["O", 0.9843, 0.7175, 0.6078], ["O", 0.8653, 0.8874, 0.4437], ["O", 0.3815, 0.37, 0.9766], ["O", 0.4111, 0.4851, 0.8376], ["O", 0.5484, 0.8811, 0.8773], ["O", 0.2363, 0.2701, 0.7275], ["O", 0.8274, 0.6286, 0.6439], ["P", 0.8688, 0.4794, 0.7211], ["O", 0.8924, 0.8301, 0.9705], ["P", 0.5782, 0.2167, 0.6882], ["O", 0.6364, 0.2788, 0.7217], ["P", 0.1722, 0.367, 0.8402], ["P", 0.2335, 0.1387, 0.7288], ["O", 0.7869, 0.5468, 0.492], ["Al", 0.867, 0.8769, 0.9165], ["O", 0.1191, 0.0905, 0.7417], ["O", 0.0024, 0.697, 0.8328], ["O", 0.0564, 0.0667, 0.4525], ["Al", 0.1639, 0.6057, 0.9353], ["O", 0.1053, 0.0593, 0.5218], ["Al", 0.5818, 0.1846, 0.6207], ["O", 0.1041, 0.6301, 0.8911], ["O", 0.1926, 0.0242, 0.9458], ["O", 0.4883, 0.7601, 0.9505], ["O", 0.6329, 0.2837, 0.5862], ["O", 0.2559, 0.9989, 0.5669], ["O", 0.2342, 0.2987, 0.8088], ["O", 0.5806, 0.9732, 0.9503], ["O", 0.6033, 0.4959, 0.871], ["O", 0.5202, 0.2584, 0.4989], ["O", 0.3432, 0.8643, 0.9111], ["O", 0.2842, 0.6943, 0.8103], ["O", 0.901, 0.8222, 0.6663], ["O", 0.1037, 0.861, 0.7863], ["P", 0.06, 0.7368, 0.8704], ["P", 0.838, 0.0788, 0.7587], ["O", 0.2129, 0.4682, 0.9445], ["O", 0.609, 0.1738, 0.7935], ["O", 0.8374, 0.128, 0.7992], ["Al", 0.2329, 0.8278, 0.8158], ["Al", 0.9946, 0.2663, 0.884], ["O", 0.1104, 0.1749, 0.9845], ["O", 0.2993, 0.674, 0.9385], ["O", 0.9775, 0.7927, 0.8987], ["O", 0.9256, 0.3662, 0.9873], ["Al", 0.3779, 0.0122, 0.7916], ["O", 0.6875, 0.9019, 0.5503], ["P", 0.595, 0.1578, 0.4866], ["P", 0.7244, 0.7718, 0.5478], ["O", 0.0086, 0.4815, 0.717], ["O", 0.6486, 0.0643, 0.5937], ["O", 0.3331, 0.9369, 0.8337], ["P", 0.861, 0.3626, 0.9482], ["Al", 0.3069, 0.3616, 0.9243], ["Al", 0.7828, 0.2979, 0.7209], ["O", 0.8515, 0.7784, 0.542], ["O", 0.5718, 0.564, 0.6335], ["O", 0.485, 0.9679, 0.559], ["O", 0.1756, 0.4928, 0.5136], ["O", 0.8836, 0.3735, 0.4524], ["O", 0.3209, 0.4882, 0.7639], ["Al", 0.5073, 0.4059, 0.5078], ["O", 0.7478, 0.4673, 0.5926], ["Al", 0.904, 0.0633, 0.8409], ["P", 0.1547, 0.0379, 0.4806], ["O", 0.6497, 0.1167, 0.9023], ["Al", 0.3056, 0.3371, 0.7665], ["O", 0.3958, 0.7127, 0.7399], ["O", 0.7787, 0.4613, 0.9483], ["Al", 0.0055, 0.7485, 0.785], ["P", 0.1244, 0.9977, 0.564], ["P", 0.6877, 0.3834, 0.5662], ["P", 0.4983, 0.4324, 0.8652], ["Al", 0.3031, 0.554, 0.8117], ["O", 0.0951, 0.6467, 0.9771], ["Al", 0.4038, 0.0384, 0.6737], ["O", 0.8384, 0.9499, 0.867], ["O", 0.5264, 0.2937, 0.6573], ["O", 0.5524, 0.4991, 0.4714], ["O", 0.4452, 0.1092, 0.6238], ["O", 0.0755, 0.1733, 0.9124], ["O", 0.6988, 0.7669, 0.8259], ["O", 0.0489, 0.3249, 0.8425], ["P", 0.6241, 0.0405, 0.7886], ["P", 0.3512, 0.8303, 0.7277], ["Al", 0.7096, 0.5927, 0.6169], ["O", 0.7283, 0.8184, 0.9085], ["O", 0.6578, 0.7281, 0.513], ["P", 0.2866, 0.5032, 0.488], ["O", 0.4472, 0.2992, 0.7778], ["P", 0.9261, 0.7135, 0.6479], ["O", 0.0384, 0.0521, 0.8235], ["O", 0.4384, 0.3899, 0.9017], ["O", 0.417, 0.8632, 0.4419], ["Al", 0.793, 0.1337, 0.9141], ["O", 0.6427, 0.6555, 0.4357], ["O", 0.7114, 0.0259, 0.7546], ["O", 0.4308, 0.5398, 0.6873], ["O", 0.658, 0.6695, 0.9883], ["O", 0.2253, 0.3493, 0.8796], ["O", 0.3171, 0.1112, 0.7614], ["O", 0.5031, 0.7378, 0.669], ["O", 0.8576, 0.7682, 0.78], ["O", 0.7073, 0.1975, 0.4705], ["O", 0.4434, 0.0711, 0.905], ["O", 0.8381, 0.0145, 0.9399], ["O", 0.1555, 0.8188, 0.861], ["Al", 0.9922, 0.7627, 0.5608], ["O", 0.2991, 0.6262, 0.4758], ["O", 0.4307, 0.9152, 0.7078], ["O", 0.5311, 0.0799, 0.4601], ["Al", 0.0594, 0.0026, 0.7776], ["O", 0.8288, 0.4024, 0.6869], ["O", 0.2687, 0.0879, 0.6902], ["Al", 0.66, 0.605, 0.4835], ["O", 0.6297, 0.0859, 0.5232], ["O", 0.5179, 0.9818, 0.776], ["Al", 0.4127, 0.9481, 0.8764], ["O", 0.8297, 0.5971, 0.7242], ["O", 0.2464, 0.1293, 0.4733], ["O", 0.3246, 0.8389, 0.984], ["O", 0.1962, 0.5718, 0.7046], ["O", 0.1753, 0.4912, 0.8277], ["Al", 0.8469, 0.4198, 0.5013], ["O", 0.0416, 0.5675, 0.4641], ["O", 0.593, 0.4507, 0.5452], ["O", 0.4917, 0.1304, 0.7034], ["O", 0.8419, 0.3967, 0.7549], ["O", 0.6674, 0.1523, 0.6633], ["Al", 0.6996, 0.8829, 0.859], ["O", 0.0485, 0.6553, 0.5301]]}, "definitions": "The barrier for holes is the channel's valence edge less the insulator's, and that for electrons is the insulator's conduction edge less the channel's. By our own rule, the glass's valence edge passes over one filled level for every 20 anions, which in oxides usually puts it 0.2 to 0.7 eV under the highest, and with nitrogen can put it further. Its conduction edge passes over up to as many empty levels that are spread over fewer than ten atoms.", "run_times": ["r²SCAN and HSE06 on the channel's crystal in our DFT code (8 atoms): 279 s on 16 vCPUs (AMD EPYC).", "melt, quench and vibrations of the glass with PET-MAD, 6 runs (114 atoms): 1,860 to 2,666 s each on 4 vCPUs (AMD EPYC, Intel Xeon).", "r²SCAN relaxation of the glass in our DFT code, 6 runs (114 atoms): 264 to 468 s each on 16 vCPUs (AMD EPYC, Intel Xeon).", "levels of the glass in our DFT code, once with HSE06 and twice with dielectric-dependent PBE0, 6 runs (114 atoms): 201 to 422 s each on 16 vCPUs (AMD EPYC).", "melt and quench of the insulator on the channel with PET-MAD, 10 runs (256 atoms): 673 to 1,844 s each on 16 vCPUs (AMD EPYC, Intel Xeon).", "r²SCAN relaxation of the stack in our DFT code, 10 runs (256 atoms): 275 to 717 s each on 16 vCPUs (AMD EPYC, Intel Xeon)."]}